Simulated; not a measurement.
{"formula": "MgZnS2", "space_group": "Pna2_1", "property": "refractive index and optical absorption", "method": {"name": "r²SCAN by independent particles, moved to HSE06's gap, without excitons, local fields, phonons or spin–orbit coupling", "program": "dft", "known_error": "In our tests on 54 crystals with direct gaps over 1.2 eV, it missed the refractive index measured below the gap by 3% on average, while Abbe numbers were about a quarter too high, and absorption near the edge was often only half the measured."}, "notes": ["The remaining notes are on the crystal's structure and ground state.", "The gap in r²SCAN is typically 20 to 30% too narrow, by our tests."], "structure": {"cell": {"a": 6.774, "b": 7.842, "c": 6.363}, "sites": [["Mg", "4a", 0.0871, 0.1236, 0], ["Zn", "4a", 0.0802, 0.6258, 0.0021], ["S", "4a", 0.0743, 0.6183, 0.3703], ["S", "4a", 0.091, 0.1321, 0.3857]], "relaxed_in": "r²SCAN", "starting_structure": "a calculated one from the Alexandria database"}, "values": {"refractive_index_at_long_wavelengths": 2.12, "electronic_permittivity": 4.48, "refractive_index_at_589_nm": 2.19, "refractive_index_at_589_nm_by_polarisation": {"along a": 2.18, "along b": 2.18, "along c": 2.2}, "birefringence_at_long_wavelengths": 0.014, "birefringence_at_589_nm": 0.016, "abbe_number": 23, "onset_of_direct_absorption_at_1_per_μm_eV": 4.05, "onset_above_band_gap_eV": 0.02, "onset_of_direct_absorption_at_10_per_μm_eV": 5.1, "direct_absorption_at_589_nm_per_μm": 0, "efficiency_of_an_ideal_solar_cell_0.5_μm_thick_by_direct_absorption_percent": 0.0}, "ground_state": {"method": "r²SCAN", "program": "dft", "energy_above_hull_meV_per_atom": 23, "magnetic_order": "none"}, "notes_on_the_results": {"notes": ["Every transition is moved up by 0.54 eV, which makes the least direct gap 4.03 eV, as in HSE06. That is also its band gap.", "The transition across r²SCAN's least direct gap, at Γ, is allowed: its Kane energy 2|p|²/m is 11.07 eV, as a mean over polarisations (11 along a, 11 along b and 12 along c). That is summed over the 3 transitions within about 0.03 eV of the lowest.", "The polarisations' onsets lie close together: their spread, from where one reaches 1 per μm to where all do, is 0.01 eV.", "Up to 11 eV, the mean ε₂, smoothed, has peaks of 8.8 at 7.1 eV and 8.1 at 8.7 eV.", "The onsets share the error of HSE06's gap. In our tests on crystals other than halides to which it gave 4 to 6 eV, HSE06 missed 14 measured band gaps by 0.4 eV on average, nearly always too narrow, and 28 edges of absorption by as much, either way."]}, "run_times": {"this_property": ["HSE06 single point with band energies (16 atoms, 3×3×3 k-mesh, bands at 3 k-points): 26 s on 16 vCPUs (AMD EPYC).", "r²SCAN single point with independent-particle optics, 2 runs (16 atoms, 48 k-points): 24 s (1 k-point for the optics, 30 empty bands) and 6.3 min (65 empty bands) on 4 vCPUs (AMD EPYC).", "Together these used 34 vCPU-minutes."]}}